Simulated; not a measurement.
{"step": "SiH2OC(CH3)(CHC(CH3)(O))* → SiHOC(CH3)(CHC(CH3)(O))* + H*", "face": "NiSi₂(111)", "about": "Part of a network of reactions for the thermal atomic layer deposition of NiSi2 on itself. The slab was cut from the crystal at rev-vdW-DF2's lattice (a = 5.437 Å), and is 10.9 Å thick, with its lowest 50% of atoms held and Si outermost. In rev-vdW-DF2 it had the lowest surface energy of 18 endings of 9 low-index faces that aren't polar, each in its smallest cell, at chemical potentials midway between those of the film's equilibria with its two neighbouring solids. In rev-vdW-DF2's tests of this slab with Cl, CO and an adatom, a finer k-mesh than the energies' moved an energy of adsorption by up to 0.02 eV (2.5%), a wider cell (where the site was the same) by 0.009 eV (1.1%), and more held layers by 0.01 eV (1.2%), where the percentages are of those energies' mean size.", "method": "Plane-wave PAW DFT in our DFT code. rev-vdW-DF2 made the structures and vibrations, from starts that learned potentials proposed, and r²SCAN+rVV10, optB88-vdW and RPBE are single points on those structures. optB88-vdW is close kin to rev-vdW-DF2, so their agreement shows little, and RPBE has no dispersion, so it binds large fragments too weakly. A star marks what is adsorbed. Each fragment is alone in its cell on a clean face, where a film that grows is crowded and rough. Energies are electronic, with no zero-point energy unless they say so. The slab is Ni36Si72, with its lowest 54 atoms held, in a cell of 1.15 nm² by 27.5 Å, with a dipole correction. Its k-mesh is 2×2 shifted for structures and 3×3 shifted for energies, which are extrapolated from a Gaussian smearing of 0.2 eV. Each energy had a search for lower electronic states. rev-vdW-DF2's also tested for a magnet, and the other methods have spin only where it found one. Wavenumbers are with the slab held still, so by the reduced mass the stretch of a bond to one of its atoms is too low, by up to about half where that atom is much the lighter. Reactants and products are each at their lowest found, and apart, from runs that aren't among those timed here. Atoms count as bonded within 1.22 times the sum of their covalent radii plus 0.1 Å, and hollows of different stacking aren't told apart.", "search": "The learned potential PET-MAD began 18 scans and 40 guesses with the bonds half made, and refined the lowest, which it also tried at 24 other places. Another learned potential climbed from 32 copies of the lowest tops. DFT tried 1 of the lowest paths, and a lower one may exist. Moves between sites and conformers are taken to be faster than the step. One calculator jumped between all these structures, which is the likely cause of any warning on its trajectory's energy.", "known_errors": ["Against 15 barriers of small molecules on Ru, Rh, Ir and NiAl, derived from measurements (three are those of functionals that match molecular beams, one of them RPBE), the mean absolute error was 0.41 eV (46% of the mean size) in rev-vdW-DF2, 0.50 (55%) in r²SCAN+rVV10, 0.35 (39%) in optB88-vdW and 0.16 (18%) in RPBE. On average rev-vdW-DF2 put the 7 from the gas 0.56 eV (77%) too low, the 5 splittings on the surface 0.29 eV (31%) too low and the 3 recombinations 0.28 eV (22%) too high. In rev-vdW-DF2, 29 differences between them of over 0.2 eV (0.87 on average) were 58% off, and 86% had the right sign. So rev-vdW-DF2 missed our pass mark (0.2 eV and 25%, with differences under 50% off and 85% right in sign). RPBE met it. Trends between faces are barely tested. No measured case had a halogen, a precursor or a large ligand, or was on Mo or a silicide.", "A random 162 steps were searched again on PET-MAD alone, about three times as hard and from another seed. In rev-vdW-DF2 its top was over 0.1 eV lower (about 14% of a typical barrier) in 24, and that much higher in 11. Only 10 of the lower ones were converged saddles that lead to the products, and those were at most 0.5 eV lower.", "As a test of the program alone, VASP made r²SCAN+rVV10 single points on the same structures for 1099 steps of smaller fragments without spin. Its barriers differed from our DFT code's by a mean 0.004 eV (0.6% of their mean size), and by at most 0.03."], "outcome": "The top is a saddle that was converged on DFT's forces, with a negative curvature along its mode. DFT relaxations from its two sides gave the structures before and after it. Those could stop at 0.05 eV/Å, so either may be a shelf and no true minimum.", "top_above_the_reactants_eV": {"rev-vdW-DF2": 0.51, "r²SCAN+rVV10": 0.61, "optB88-vdW": 0.6, "RPBE": 0.49, "range": "0.12 eV, 22% of their mean size (0.10 eV without RPBE)"}, "reaction_energy_eV": {"rev-vdW-DF2": -0.16, "r²SCAN+rVV10": -0.24, "optB88-vdW": -0.09, "RPBE": -0.21, "range": "0.15 eV, 86% of their mean size (0.15 eV without RPBE)", "signs": "agree"}, "rates": {"about": "By transition-state theory, at kT/h over the highest in free energy of the top and the two sides, with no tunnelling, diffusion or count of equivalent paths. Where two fragments meet, a constant is per site, and is to be multiplied by both coverages. The adsorbate's atoms vibrate harmonically on a rigid slab, with imaginary modes and those under 50 cm⁻¹ raised to that, which understates the entropy of what is loosely bound.", "°C": [200, 300, 400], "forward": {"rev-vdW-DF2_zero_point_change_to_the_top_eV": -0.06, "rev-vdW-DF2_prefactor_over_the_top_at_300_°C_per_s": "4.1e+12", "log10_rate_constant_per_s": {"rev-vdW-DF2": [7.7, 8.6, 9.2], "r²SCAN+rVV10": [6.7, 7.7, 8.5], "optB88-vdW": [6.8, 7.8, 8.6], "RPBE": [8.0, 8.8, 9.4], "range": [1.3, 1.1, 0.9], "range_without_RPBE": [1.0, 0.9, 0.7]}}, "backward": {"rev-vdW-DF2_zero_point_change_to_the_top_eV": -0.02, "rev-vdW-DF2_prefactor_over_the_top_at_300_°C_per_s": "5.8e+12", "log10_rate_constant_per_s": {"rev-vdW-DF2": [5.8, 7.0, 7.9], "r²SCAN+rVV10": [3.9, 5.5, 6.6], "optB88-vdW": [5.6, 6.8, 7.7], "RPBE": [5.5, 6.8, 7.7], "range": [1.9, 1.5, 1.3], "range_without_RPBE": [1.9, 1.5, 1.3]}}}, "in_rev-vdW-DF2": {"apart": {"SiH2OC(CH3)(CHC(CH3)(O))*": "O to 1 Si; C to 1 Si; Si to 1 Si", "SiHOC(CH3)(CHC(CH3)(O))*": "O to 1 Si; C to 1 Si; Si to 1 Ni and 2 Si", "H*": "H to 1 Si"}, "along_the_path": {"before": {"eV_against_the_top_on_the_structures_mesh": -0.06, "parting_Si15–H17_Å": 1.51, "bonded": "O to 1 Si; C to 1 Si; Si to 1 Ni and 1 Si"}, "top": {"eV_against_the_top_on_the_structures_mesh": 0.0, "parting_Si15–H17_Å": 1.58, "bonded": "O to 1 Si; C to 1 Si; Si to 1 Ni and 2 Si"}, "after": {"eV_against_the_top_on_the_structures_mesh": -0.55, "parting_Si15–H17_Å": 2.83, "bonded": "O to 1 Si; C to 1 Si; Si to 1 Ni and 1 Si; H to 1 Si"}}, "at_the_top": {"bonds_to_the_slab_Å": {"O6–Si(s)": [1.7], "C9–Si(s)": [2.03], "Si15–Ni(s)": [2.31], "Si15–Si(s)": [2.69, 2.76]}, "own_bonds_Å": {"C1–C5": 1.49, "C5–O6": 1.37, "C5–C7": 1.35, "C7–C9": 1.5, "C9–C10": 1.53, "C9–O14": 1.44, "O14–Si15": 1.66, "Si15–H16": 1.49, "Si15–H17": 1.58}, "bader_charge_e": -1.2, "bader_charges_e": {"C1": 0.03, "C5": 0.5, "O6": -1.35, "C7": -0.02, "C9": -0.03, "C10": 0.02, "O14": -1.31, "Si15": 2.11}, "work_function_eV": {"clean": 4.74, "with_it": 4.44}, "d_band_centre_of_the_bonded_atoms_when_clean_eV": -2.67, "largest_move_of_a_slab_atom_Å": 0.16, "wavenumbers_cm-1": "204i 75 90 104 131 144 172 204 221 249 275 292 323 343 393 429 470 508 564 598 634 673 755 802 882 895 915 957 1010 1016 1027 1053 1150 1173 1310 1350 1358 1407 1419 1423 1429 1612 1652 2135 2918 2928 2973 2996 3010 3037 3060", "structure_Å": "C1 0.00 0.00 3.10; H2 0.15 -0.78 2.32; H3 0.90 0.06 3.72; H4 -0.85 -0.33 3.72; C5 -0.32 1.31 2.46; O6 -1.46 1.30 1.70; C7 0.44 2.42 2.62; H8 1.33 2.29 3.24; C9 0.21 3.82 2.15; C10 1.23 4.76 2.79; H11 1.10 5.80 2.45; H12 2.26 4.46 2.54; H13 1.10 4.73 3.88; O14 -1.11 4.25 2.54; Si15 -1.92 5.43 1.69; H16 -3.21 5.66 2.40; H17 -1.26 6.84 1.96; Si(s) -1.57 0.85 0.07; Si(s) 0.35 4.00 0.13; Ni(s) -1.62 5.20 -0.59; Si(s) -1.57 7.49 0.00; Si(s) -3.59 4.04 -0.01"}}, "run_times": ["a search for a fragment's poses with the learned potential PET-MAD (125 atoms): 1,132 s on 16 vCPUs (AMD EPYC).", "a search for a step's saddles with the learned potential PET-MAD (125 atoms): 2,498 s on 16 vCPUs (AMD EPYC).", "rev-vdW-DF2 search for a saddle and its ends in our DFT code, with the learned potential PET-MAD choosing the steps (125 atoms): 337 s on 16 vCPUs (AMD EPYC).", "rev-vdW-DF2 relaxation of a slab in our DFT code (108 atoms): 33 s on 16 vCPUs (AMD EPYC).", "rev-vdW-DF2 single point on a slab in our DFT code, with a search for lower electronic states, 3 runs (108 to 125 atoms): 26 to 502 s each on 16 vCPUs (AMD EPYC, Intel Xeon).", "r²SCAN+rVV10 single point on a slab in our DFT code, with a search for lower electronic states, 2 runs (108 to 125 atoms): 128 to 542 s each on 16 vCPUs (AMD EPYC, Intel Xeon).", "optB88-vdW single point on a slab in our DFT code, with a search for lower electronic states, 2 runs (108 to 125 atoms): 47 to 58 s each on 16 vCPUs (AMD EPYC).", "RPBE single point on a slab in our DFT code, with a search for lower electronic states, 2 runs (108 to 125 atoms): 45 to 46 s each on 16 vCPUs (AMD EPYC).", "searches for saddles and their ends with a learned potential, and not DFT (125 atoms): 9 s on one shared H100.", "rev-vdW-DF2 force constants of an adsorbate by finite differences in our DFT code, 3 runs (125 atoms): 645 to 1,278 s each on 16 vCPUs (AMD EPYC, Intel Xeon)."]}